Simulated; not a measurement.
{"formula": "CaMg(CO3)2", "space_group": "R-3", "property": "point defect", "of": {"defect": "interstitial Ca"}, "method": {"name": "DD-RSH-CAM supercell at one k-point, with the atoms held where r²SCAN left them after a search in PBEsol, and corrected for its size", "program": "VASP 6.6.1, with our DFT code for the band gap and the permittivities, and pydefect 0.10.1 for the correction", "known_error": "This sort of defect wasn't checked systematically, but donors' levels deeper than 0.1 eV were 0.4 eV from measured ones on average, and anion vacancies' 0.2 eV."}, "notes": ["Charges from +2 to 0 were calculated, in a supercell of 80 atoms whose images lie 9.6 Å apart. There, at one mean-value k-point, away from Γ, VASP relaxed seven defect structures with PBEsol, and then, with r²SCAN, the best at each charge that the defect held. A relaxation stops, often at its first step in the second functional, once it is predicted to gain under 4 meV more in the first or 8 meV in the second, and that gain is counted. One that runs out of steps may have up to 50 meV left. The size correction (after Kumagai and Oba) uses a static permittivity of 6.4 to 8.0 by axis.", "Only its likeliest places were calculated, so a lower one may have been missed. Only the nearest neighbours are listed, so longer bonds may be left out.", "In our tests on nine oxides of Zn, Cd or main-group metals, DD-RSH-CAM's gap was always wider than the measured one, by 0.7 eV on average. So this gap may be too wide, and levels may lie nearer one edge or both than is given.", "The remaining notes are on the crystal's structure and ground state.", "The gap in r²SCAN is typically 20 to 30% too narrow, by our tests."], "caution": "Some of these results are doubtful; see the notes after them.", "values": {"host_band_gap_eV": 10.23, "stable_charges": [2, 1, 0], "further_charges_may_be_stable": true, "transition_levels": [{"charges": "+2/+1", "above_valence_band_eV": 6.13, "below_conduction_band_eV": 4.1}, {"charges": "+1/0", "above_valence_band_eV": 6.94, "below_conduction_band_eV": 3.29}]}, "structure": {"cell": {"a": 4.81, "c": 15.937}, "sites": [["Ca", "3a", 0, 0, 0], ["Mg", "3b", 0, 0, 0.5], ["C", "6c", 0, 0, 0.2427], ["O", "18f", 0.0342, 0.2826, 0.2437]], "relaxed_in": "r²SCAN", "starting_structure": "a measured one from the Crystallography Open Database"}, "ground_state": {"method": "r²SCAN", "program": "our DFT code", "energy_above_hull_meV_per_atom": 0, "magnetic_order": "none"}, "notes_on_the_results": {"notes": ["VASP then ran DD-RSH-CAM on three of the defect's structures and on the perfect cell, with the atoms held. Those are the states that were stable in r²SCAN or might become so, and the hybrid hasn't tested any other charge. The valence-band top is the perfect cell's highest level, moved by r²SCAN's step from its k-point to the true top, and the gap of 10.2 eV is DD-RSH-CAM's by our DFT code. DD-RSH-CAM's share of exact exchange falls from 100% at short range to 38% at long range, which is the inverse of the crystal's electronic permittivity, and is half way between at 0.3 Å.", "As the Fermi level rises through the gap, the defect's charge goes from +2 to +1, then 0. (+2/+1) lies 6.13 eV above the valence-band top and 4.10 eV below the conduction-band bottom. (+1/0) lies 6.94 eV above the valence-band top and 3.29 eV below the conduction-band bottom. No negative state was found to be stable in the gap.", "Counting from the valence-band top, the study from r²SCAN's energies, in HSE06's gap of 7.2 eV, has (+2/+1) at 4.00 eV; (+1/0) at 4.64 eV. That puts (+2/+1) 3.21 eV and (+1/0) 2.58 eV below HSE06's conduction-band bottom.", "At a charge of +2, it has 7 O at 2.21 to 2.44 Å and 2 C at 2.33 to 2.61 Å, and one O atom has moved 0.9 Å away from it. At a charge of +1, with one unpaired electron and 64% of the atoms' spin on one C, it has 6 O at 2.21 to 2.27 Å and 1 C at 2.25 Å. At a charge of 0, it has 6 O at 2.18 to 2.26 Å and 1 C at 2.32 Å, and one C atom has moved 0.8 Å away from it.", "At a charge of +2, DD-RSH-CAM leaves a force of 0.7 eV/Å, net of any in the perfect cell, on an atom, so that state might gain up to some tenths of an eV by relaxing.", "No run was made at a negative charge, since the search stops where PBEsol shows no level of the defect's own for more electrons, so such a state isn't ruled out."]}, "run_times": {"this_property": ["Our DFT code, r²SCAN DFPT permittivity and Born charges with their ground state (10 atoms, 98 k-points, further k-points of its own for the field's response): 5 s on 16 vCPUs (AMD EPYC).", "Our DFT code, RPA@r²SCAN dielectric matrix at one q-point with its ground state (10 atoms, 4 k-points, 955 empty bands, 150 eV screening cutoff): 6 s on 16 vCPUs (AMD EPYC).", "Our DFT code, DD-RSH-CAM single point (10 atoms, 4×4×4 k-mesh): 16 s on 16 vCPUs (AMD EPYC).", "Our DFT code, DD-RSH-CAM's screened stand-in single point with band energies (10 atoms, 4×4×4 k-mesh, bands at 3 k-points): 24 s on 16 vCPUs (AMD EPYC).", "Our DFT code, r²SCAN single point (10 atoms, 98 k-points): 5 s on 4 vCPUs (AMD EPYC).", "Our DFT code, HSE06 single point with band energies (10 atoms, 4×4×4 k-mesh, bands at 3 k-points): 19 s on 16 vCPUs (AMD EPYC).", "Our DFT code, r²SCAN single point with band energies (10 atoms, 196 k-points, bands at 4 k-points): 6 s on 4 vCPUs (AMD EPYC).", "Our DFT code, r²SCAN DFPT Γ-point phonons, permittivity and Born charges with their ground state (10 atoms, 98 k-points, further k-points of its own for the field's response): 12 s on 16 vCPUs (AMD EPYC).", "pydefect, finite-size charge corrections, 9 runs: 2 to 3 s each on 4 vCPUs, summing to 20 s.", "Its runs, timed or not, include those on the perfect crystal, and the semilocal search for the defect's structures."]}}